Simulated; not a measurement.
{"formula": "CoIr5", "space_group": "Amm2", "property": "magnetocrystalline anisotropy and orbital moments", "method": {"name": "r²SCAN with spin–orbit coupling, in the projected form, by second variation, summed by tetrahedra", "program": "dft", "known_error": "On 20 ferromagnetic metals in our tests, given their measured structures and orders, it had the measured easy direction for 16 and the anisotropy constant within a factor of two for 10, but another order can reverse its sign. r²SCAN has no unique form for spins that can tilt. On 60 random magnets with small cells, in the DFT code but with smearing, older PAW data and coarser k-meshes, the spin–orbit part in its multicollinear form, which we trust less, differed from the projected form's by a median of 21%, and had the other sign for 6. In the projected form, second variation came within 10% of self-consistent runs for 56 of the 58 of those that had both."}, "notes": ["With so heavy an element, second variation can be a third off a self-consistent result.", "The anisotropy is for 0 K, and includes the dipolar energy. We haven't tested the orbital moments against measurements.", "An element's sites are numbered as they come in the structure.", "The remaining notes are on the crystal's structure and ground state.", "r²SCAN puts the magnetic metals Cr, Fe and Co too low in energy beside many of their compounds, so one that has been made can seem unstable, most of all where that element is among its competing phases.", "r²SCAN can give a metal moments that are too large, or that the real one lacks, and can choose the wrong order."], "caution": "The crystal's structure or ground state is in some doubt; see the notes after the results.", "structure": {"cell": {"a": 4.338, "b": 2.717, "c": 14.057}, "sites": [["Co", "2a", 0, 0, 0], ["Ir", "2a", 0, 0, 0.3358], ["Ir", "2a", 0, 0, 0.6628], ["Ir", "2b", 0.5, 0, 0.1072], ["Ir", "2b", 0.5, 0, 0.4454], ["Ir", "2b", 0.5, 0, 0.7777]], "relaxed_in": "r²SCAN", "starting_structure": "a calculated one from the Alexandria database"}, "values": {"anisotropy_constant_MJ_per_m3": 3.08, "anisotropy_energy_meV_per_magnetic_atom": 1.6, "easy_axis": "c", "hard_axis": "a", "direction_is_clear_of_the_k_point_error": true, "orbital_moments_μB": {"spins along c": {"Co": 0.054, "Ir1": 0.026, "Ir2": 0.011, "Ir3": 0.015, "Ir4": 0.051, "Ir5": 0.015}, "spins along b": {"Co": 0.029, "Ir1": -0.01, "Ir2": 0.033, "Ir3": 0.021, "Ir4": 0.047, "Ir5": 0.002}}}, "ground_state": {"method": "r²SCAN", "program": "dft", "energy_above_hull_meV_per_atom": 56, "magnetic_order": "antiferromagnetic"}, "notes_on_the_results": {"notes": ["In the calculated order, spins are parallel out to 6.95 Å, and opposed in all of the Co–Co pairs at 7.16 Å and in all at 8.12 Å. The real crystal's pattern can be another.", "Spin–orbit coupling is added to the collinear state by second variation. In r²SCAN the spin moments within atomic spheres are Co ±2.13, Ir1 ±0.11, Ir2 ±0.25, Ir3 ±0.25, Ir4 ±0.37, Ir5 ±0.05 μB. The magnetic atoms are taken to be those of Co.", "The easiest direction is c. Spins along b cost 1.59 meV per magnetic atom more, and along a, the hardest, 1.80. The barrier between the first two is K = 3.08 MJ/m³, to within about 0.22 from the k-points and how they are summed.", "In meV per magnetic atom, the energy along b less that along c is made of +1.44 from spin–orbit coupling in second variation with smearing, +0.23 from removing the smearing and −0.07 from the dipolar fields between the atoms (without a sample's shape). Half the change in each element's spin–orbit energy is Co −0.36, Ir +1.96. That splits what two elements cause together equally between them, and would add up to the first part if second order were exact.", "Orbital moments are means over a site's atoms, projected on orthogonalised (Löwdin) atomic orbitals, in second variation, and positive where parallel to the atom's spin.", "The dipolar part is summed over the spin density of the run without spin–orbit coupling. It leaves out each atom's field on itself, taking an atom to be all the points that lie nearest to it.", "In its projected form, r²SCAN sees the spin density only along the direction that is being tested, so a tilt of the spins away from that direction has no exchange field.", "The finest k-mesh has 6,480 points. The directions' energies are summed on it by tetrahedra, which have no smearing but converge more slowly with the k-mesh. The density, the spin and orbital moments and the elements' shares have a Gaussian smearing of 0.1 eV. The PAW data and the cutoff, of 627 eV, are the defaults of the DFT code.", "The remaining notes are on the crystal's structure and ground state.", "Another structure of this formula, one from Alexandria in space group Cmmm, lies 41 meV per atom below the crystal."]}, "run_times": {"this_property": ["r²SCAN single point (12 atoms, 240 k-points, spin-polarised): 40 s on 8 vCPUs (Intel Xeon).", "NumPy and SciPy, dipolar sum over the spin density: 5 s on 8 vCPUs (Intel Xeon).", "r²SCAN single point with force-theorem magnetic anisotropy, continued from the converged state, 2 runs (12 atoms, 240 k-points, spin-polarised): 9.4 min (1,920-point k-mesh for the non-self-consistent bands) and 19 min (6,480-point k-mesh for the non-self-consistent bands) on 8 vCPUs (Intel Xeon).", "Together these used 3.9 vCPU-hours."]}}